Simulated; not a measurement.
{"series": "Reduction of Ti(IV) with 2 × L, at a net charge of −1, to Ti(III), with a proton for each electron", "what_changes": "the ligand L", "about": "These values are gathered from the members' own records, and the series may have further members that aren't given here. A pair of members is compared in the methods that have both. The methods disagree on it if two put it in opposite orders, each by more than any stated margin, and it's otherwise too close to tell if one is within that margin. Signs are counted likewise. A percentage is null where the mean size is within the margin. Agreement between methods doesn't show that they're right.", "quantities": [{"quantity": "standard potential against the hydrogen electrode, in V, with 12 outer waters", "methods_and_checks": ["Single points in def2-TZVPD and SMD water, with any CCSD(T) in a local approximation (DLPNO) and near its basis limit, on B3LYP-D4's structures and vibrations of the lowest forms that a learned potential proposed, at 25 °C. Any CCSD(T) has ωB97M-V's outer waters. All methods share their arrangements, which scatter by about 6 kJ/mol a solute, so small differences between members may be chance. Against 76 potentials that were measured, or follow from measured constants, ωB97M-V's values with 12 outer waters were 0.20 V off on average (34% of their mean size), with a mean error of +0.12. The other methods' average misses were: PBE0-D3(BJ) 0.19, r²SCAN-D4 0.31, CCSD(T) 0.08 (on 12). Between like-charged cases that differ only in the ion or the ligand, the 104 changes were off by 35% of their measured mean size, and 96% of the 83 of 0.2 V or more had the right sign. Within one oxidation state, the 46 changes were off by 14% of their measured mean size, and 100% of the 35 of 0.2 V or more had the right sign. The check of ωB97M-V, whose marks were 0.3 V, 50% and 85%, was passed."], "members": [{"member": "chloride", "note": "[TiOCl₂(OH)(H₂O)₂]⁻ + H⁺ + e⁻ ⇌ [TiCl₂(OH)₂(H₂O)₂]⁻.", "ωB97M-V": 0.02, "PBE0-D3(BJ)": -0.11, "r²SCAN-D4": -0.6}, {"member": "fluoride", "note": "[TiF₂(OH)₃(H₂O)]⁻ + H⁺ + e⁻ ⇌ [TiF₂(OH)₂(H₂O)₂]⁻.", "ωB97M-V": -0.04, "PBE0-D3(BJ)": -0.19, "r²SCAN-D4": -0.74}], "agreement": {"margin": 0.05, "all methods": {"on_each_member's_sign": {"agree": 0, "disagree": 0, "too_close_to_tell": 2}, "on_each_pair's_order": {"agree": 1, "disagree": 0}}, "PBE0-D3(BJ) against ωB97M-V": {"on_each_member's_sign": {"agree": 0, "disagree": 0, "too_close_to_tell": 2}, "on_each_pair's_order": {"agree": 1, "disagree": 0}, "mean_difference": -0.14, "mean_absolute_difference_as_percent_of_the_mean_size": null, "mean_absolute_difference_in_changes_between_members_as_percent_of_their_mean_size": 33.3}, "r²SCAN-D4 against ωB97M-V": {"on_each_member's_sign": {"agree": 0, "disagree": 0, "too_close_to_tell": 2}, "on_each_pair's_order": {"agree": 1, "disagree": 0}, "mean_difference": -0.66, "mean_absolute_difference_as_percent_of_the_mean_size": null, "mean_absolute_difference_in_changes_between_members_as_percent_of_their_mean_size": 133.3}}}, {"quantity": "standard potential against the hydrogen electrode, in V, with no outer waters", "methods_and_checks": ["Single points in def2-TZVPD and SMD water, with any CCSD(T) in a local approximation (DLPNO) and near its basis limit, on B3LYP-D4's structures and vibrations of the lowest forms that a learned potential proposed, at 25 °C. Each species' form was chosen by ωB97M-V, allowing for outer waters, and so needn't be its lowest without them, or in another method. Against 76 potentials that were measured, or follow from measured constants, ωB97M-V's values with no outer waters were 0.47 V off on average (83% of their mean size), with a mean error of +0.43. The other methods' average misses were: PBE0-D3(BJ) 0.36, r²SCAN-D4 0.27, LC-ωPBE-D3(BJ) 0.44, CCSD(T) 0.29 (on 12). Between like-charged cases that differ only in the ion or the ligand, the 104 changes were off by 29% of their measured mean size, and 99% of the 83 of 0.2 V or more had the right sign. Within one oxidation state, the 46 changes were off by 18% of their measured mean size, and 100% of the 35 of 0.2 V or more had the right sign. The check of ωB97M-V, whose marks were 0.3 V, 50% and 85%, was missed."], "members": [{"member": "chloride", "note": "[TiOCl₂(OH)(H₂O)₂]⁻ + H⁺ + e⁻ ⇌ [TiCl₂(OH)₂(H₂O)₂]⁻.", "ωB97M-V": -0.08, "PBE0-D3(BJ)": -0.23, "r²SCAN-D4": -0.7, "LC-ωPBE-D3(BJ)": -0.05}, {"member": "fluoride", "note": "[TiF₂(OH)₃(H₂O)]⁻ + H⁺ + e⁻ ⇌ [TiF₂(OH)₂(H₂O)₂]⁻.", "ωB97M-V": -0.37, "PBE0-D3(BJ)": -0.53, "r²SCAN-D4": -1.05, "LC-ωPBE-D3(BJ)": -0.28}], "agreement": {"margin": 0.05, "all methods": {"on_each_member's_sign": {"agree": 1, "disagree": 0, "too_close_to_tell": 1}, "on_each_pair's_order": {"agree": 1, "disagree": 0}}, "PBE0-D3(BJ) against ωB97M-V": {"on_each_member's_sign": {"agree": 2, "disagree": 0}, "on_each_pair's_order": {"agree": 1, "disagree": 0}, "mean_difference": -0.155, "mean_absolute_difference_as_percent_of_the_mean_size": 68.9, "mean_absolute_difference_in_changes_between_members_as_percent_of_their_mean_size": 3.4}, "r²SCAN-D4 against ωB97M-V": {"on_each_member's_sign": {"agree": 2, "disagree": 0}, "on_each_pair's_order": {"agree": 1, "disagree": 0}, "mean_difference": -0.65, "mean_absolute_difference_as_percent_of_the_mean_size": 288.9, "mean_absolute_difference_in_changes_between_members_as_percent_of_their_mean_size": 20.7}, "LC-ωPBE-D3(BJ) against ωB97M-V": {"on_each_member's_sign": {"agree": 1, "disagree": 0, "too_close_to_tell": 1}, "on_each_pair's_order": {"agree": 1, "disagree": 0}, "mean_difference": 0.06, "mean_absolute_difference_as_percent_of_the_mean_size": 26.7, "mean_absolute_difference_in_changes_between_members_as_percent_of_their_mean_size": 20.7}}}]}